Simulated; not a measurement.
{"formula": "InGa3N4", "space_group": "P3m1", "property": "electronic permittivity and Born charges", "method": {"name": "HSE06 perturbation theory, with the ions held, on the structure from r²SCAN", "program": "dft", "known_error": "In our tests of HSE06 on 19 crystals without moments, the electronic permittivity was typically 2% from the measured one, and at worst 35% too low."}, "notes": ["Those differ slightly, which adds to the error of any difference between the runs, and can by itself fail a check.", "The indices and the reflectance, at normal incidence, hold well below the gap and above the vibrations, and the polarisability is by Clausius and Mossotti's relation. A single permittivity is a mean over directions, and the single index and the reflectance follow from the mean electronic permittivity. The principal indices are listed lowest first, and the birefringence is their spread.", "Tensors have x along a and y in the plane of a and b, and a Born tensor is that of the atom at its site's listed position, with a row for each direction of the field. An element's sites are numbered in the structure's order.", "The structure's stability wasn't tested in HSE06."], "caution": "Some of these results are doubtful; see the notes after them.", "structure": {"cell": {"a": 3.267, "c": 10.718}, "sites": [["In", "1a", 0, 0, 0], ["Ga", "1a", 0, 0, 0.4997], ["Ga", "1b", "1/3", "2/3", 0.2605], ["Ga", "1b", "1/3", "2/3", 0.7387], ["N", "1a", 0, 0, 0.2031], ["N", "1a", 0, 0, 0.6814], ["N", "1b", "1/3", "2/3", 0.4422], ["N", "1b", "1/3", "2/3", 0.9181]], "relaxed_in": "r²SCAN", "starting_structure": "a calculated one from the Alexandria database"}, "values": {"electronic_permittivity": 5.63, "refractive_index": 2.37, "principal_refractive_indices": [2.355, 2.355, 2.411], "birefringence": 0.055, "reflectance_below_the_gap": 0.166, "electronic_polarisability_Å3_per_formula_unit": 14.4, "electronic_permittivity_tensor": [[5.55, 0, 0], [0, 5.55, 0], [0, 0, 5.81]], "born_charges_e": [{"site": "In", "mean": 2.7, "tensor": [[2.74, 0, 0], [0, 2.74, 0], [0, 0, 2.62]]}, {"site": "Ga1", "mean": 2.79, "tensor": [[2.68, 0, 0], [0, 2.68, 0], [0, 0, 3.0]]}, {"site": "Ga2", "mean": 2.7, "tensor": [[2.72, 0, 0], [0, 2.72, 0], [0, 0, 2.65]]}, {"site": "Ga3", "mean": 2.82, "tensor": [[2.65, 0, 0], [0, 2.65, 0], [0, 0, 3.15]]}, {"site": "N1", "mean": -2.72, "tensor": [[-2.77, 0, 0], [0, -2.77, 0], [0, 0, -2.61]]}, {"site": "N2", "mean": -2.78, "tensor": [[-2.7, 0, 0], [0, -2.7, 0], [0, 0, -2.94]]}, {"site": "N3", "mean": -2.79, "tensor": [[-2.71, 0, 0], [0, -2.71, 0], [0, 0, -2.96]]}, {"site": "N4", "mean": -2.71, "tensor": [[-2.62, 0, 0], [0, -2.62, 0], [0, 0, -2.89]]}]}, "ground_state": {"method": "r²SCAN", "program": "dft", "energy_above_hull_meV_per_atom": 64, "magnetic_order": "none"}, "notes_on_the_results": {"notes": ["The field's k-mesh was a little too coarse. So HSE06's response is corrected by two thirds of the change that r²SCAN shows from that mesh to a converged one, since HSE06's electronic permittivity changed by about that share in our tests. Uncorrected, the mean electronic permittivity is 5.55.", "Where the gap without exact exchange is narrow or closed, as it is here, HSE06's electronic permittivity can be far off.", "The remaining notes are on the crystal's structure and ground state.", "At its size, the gap in r²SCAN is typically 20 to 40% too narrow, by our tests, and can be under half the real one."]}, "run_times": {"this_property": ["HSE06 single point (8 atoms, 98 k-points): 21 s on 16 vCPUs (AMD EPYC).", "HSE06 DFPT permittivity and Born charges with their ground state (8 atoms, 98 k-points): 3.4 min on 16 vCPUs (AMD EPYC).", "r²SCAN DFPT permittivity and Born charges with their ground state (8 atoms, 98 k-points): 47 s on 4 vCPUs (AMD EPYC).", "r²SCAN DFPT permittivity and Born charges with their ground state (8 atoms, 225 k-points, 972-point k-mesh for the density and further k-points of its own for the field's response): 67 s on 16 vCPUs (AMD EPYC).", "Together these used 81 vCPU-minutes."]}}